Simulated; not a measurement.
{"formula": "SrMn2As2", "space_group": "P-3m1", "property": "sound speeds, the Debye temperature, and rough estimates of the thermal conductivity", "method": {"name": "Christoffel's equation for sound, starting from the crystal as relaxed in PBE+U (U = 3.9 eV on Mn)", "program": "dft", "run_in": "PBE+U", "by_quantity": ["Debye temperature, longitudinal speed of sound, transverse speed of sound: PBE+U, from the elastic constants"], "in_general": "The elastic constants, from strained cells in the ground state's own method, give the speeds and the Debye temperature. Cahill's model gives the conductivity of a glass, and Slack's formula a rough one for the crystal, with no scattering calculated and the anharmonicity guessed from Poisson's ratio. In our test on 51 measured crystals, with r²SCAN's elastic constants, Slack's was typically off by a factor of 2.6, either way. The ground state's own program gives the stresses. Our own scripts fit the elastic constants to them, and apply the published formulas."}, "structure": {"cell": {"a": 4.4, "c": 7.372}, "sites": [["Sr", "1a", 0, 0, 0], ["Mn", "2d", "1/3", "2/3", 0.377], ["As", "2d", "1/3", "2/3", 0.7367]], "relaxed_in": "PBE+U (U = 3.9 eV on Mn)", "starting_structure": "a calculated one from the Materials Project"}, "values": {"longitudinal_sound_speed_of_a_polycrystal_in_km/s": 4.52, "shear_sound_speed_of_a_polycrystal_in_km/s": 2.71, "Debye_mean_of_the_sound_speeds_in_km/s": 2.99, "highest_sound_speed_in_any_direction_in_km/s": 4.71, "lowest_sound_speed_in_any_direction_in_km/s": 2.51, "acoustic_impedance_of_a_polycrystal_in_MRayl": 21.1, "Debye_temperature_from_the_elastic_constants_in_K": 306, "least_lattice_thermal_conductivity_at_300_K_by_Cahill's_model_in_W/(m_K)": 0.61, "lattice_thermal_conductivity_at_300_K_by_Slack's_formula_in_W/(m_K)": 11.6}, "notes_on_the_results": {"notes": ["Sound, from the elastic constants by the DFT code's PBE+U: in a polycrystal 4.52 km/s lengthwise and 2.71 in shear, from a bulk modulus of 49.6 GPa, a shear modulus of 34.3 GPa and a density of 4.67 g/cm³. Its acoustic impedance is 21.1 MRayl.", "The three waves' speeds in km/s are 4.56, 2.93 and 2.51 along a; 4.39, 2.79 and 2.79 along c. Over all directions they range from 2.51 to 4.71.", "Debye temperature: 306 K, from a mean speed of 2.99 km/s, which is over the single crystal's directions and weights the slowest waves most.", "Cahill's model gives 0.61 W/(m K) at 300 K for the conductivity that its lattice would have as a glass, which is roughly the least that it could have.", "Slack's formula gives 12 W/(m K) at 300 K, for 5 atoms in the primitive cell and a Grüneisen parameter of 1.36, which is only guessed from Poisson's ratio, 0.22. No scattering of phonons was calculated."]}, "run_times": {"this_calculation": ["PBE+U relaxation in a fixed cell for the elastic constants, 4 runs (5 atoms, 450 k-points, spin-polarised, 3 steps): 18 to 20 s each on 16 vCPUs (AMD EPYC), summing to 77 s.", "PBE+U relaxation in a fixed cell for the elastic constants (5 atoms, 450 k-points, spin-polarised, 2 steps): 15 s on 4 vCPUs (AMD EPYC).", "Together these used 22 vCPU-minutes."]}}